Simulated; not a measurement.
{"formula": "La2Mo3O12", "space_group": "C2/c", "property": "band gap under pressure", "method": {"name": "r²SCAN, from cells of slightly less and more volume with the shape and atoms relaxed, at 0 K", "program": "dft", "known_error": "In our tests of r²SCAN on nine mostly stiff crystals without moments, the gap's dE/d ln V was on average 1.0 eV from the measured one and its dE/dP 7 meV per GPa, though a soft crystal's error per GPa can be many times that."}, "notes": ["The remaining notes are on the crystal's structure and ground state.", "In a wide-gap oxide of Ti, V, Nb, Ta, Mo or W, the gap in r²SCAN is typically 0 to 15% below the measured edge of absorption, by our tests."], "caution": "Some of these results are doubtful; see the notes after them.", "values": {"gap_slope_with_pressure_meV_per_GPa": null, "gap_slope_with_log_volume_eV": null, "least_direct_gap_slope_with_log_volume_eV": 0.55, "hydrostatic_bulk_modulus_GPa": 57.4}, "structure": {"cell": {"a": 7.594, "b": 11.909, "c": 12.035, "beta": 108.26}, "sites": [["La", "8f", 0.1706, 0.1236, 0.0908], ["Mo", "4e", 0, 0.8751, 0.25], ["Mo", "8f", 0.1656, 0.3708, 0.5746], ["O", "8f", 0.0169, 0.447, 0.9007], ["O", "8f", 0.0621, 0.2748, 0.4616], ["O", "8f", 0.1203, 0.2036, 0.8797], ["O", "8f", 0.157, 0.0442, 0.4576], ["O", "8f", 0.1622, 0.0385, 0.7168], ["O", "8f", 0.232, 0.1978, 0.291]], "relaxed_in": "r²SCAN", "starting_structure": "a calculated one from the Materials Project"}, "ground_state": {"method": "r²SCAN", "program": "dft", "energy_above_hull_meV_per_atom": 0, "band_gap_eV": 4.03, "magnetic_order": "none"}, "notes_on_the_results": {"notes": ["With 2% less and more volume (steps of 0.02 in ln V), and the shape and atoms relaxed, the pressure changes by +1.20 and −1.10 GPa, which is a bulk modulus of 57.4 GPa. Each 1% of volume changes a by 0.19%, b by 0.56% and c by 0.23%, and the angles too.", "The r²SCAN gap changes by −28 meV when squeezed and by +15 meV when stretched. Those make no single slope, as the bottom of the conduction bands moves to another k-point when stretched. The squeezed side alone gives a dE/d ln V of 1.38 eV and the stretched side 0.74, and neither counts as a result.", "The least direct gap changes by −14 meV when squeezed and by +8 meV when stretched, so its dE/d ln V is 0.55 eV and its dE/dP is −9.6 meV per GPa. The two sides differ, so that slope is rough.", "A slope of under 1 eV in the volume is within the method's error, so even its sign is unsure."]}, "run_times": {"this_property": ["r²SCAN relaxation in a fixed cell, 7 runs (34 atoms, 75 k-points): from 21 s (2 steps) to 53 s (6 steps) on 16 vCPUs (AMD EPYC), summing to 4.6 min.", "r²SCAN single point with band energies, 3 runs (34 atoms, 18 k-points): from 16 s (bands at 46 k-points) to 17 s (bands at 51 k-points) on 16 vCPUs (AMD EPYC), summing to 49 s.", "Together these used 87 vCPU-minutes."]}}